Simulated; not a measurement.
{"formula": "Sc4InGeN2", "space_group": "P-6m2", "property": "electric field gradients and quadrupole couplings", "method": {"name": "r²SCAN", "program": "dft", "known_error": "In our tests on 74 crystals, 83 quadrupole couplings of various elements lay typically 10% from the measured ones, and within 25% four times in five, though small ones can be far off."}, "notes": ["The gradients are for atoms at rest. Vzz is the tensor's principal value of largest size. A coupling is the size of eQVzz/h, for the isotope's tabulated quadrupole moment Q (Stone, IAEA, INDC(NDS)-0833, 2021). A site's number counts its element's sites in the structure's order.", "Spin–orbit coupling is left out, which can move the gradients at and beside In. In our tests it moved some heavy elements' by next to nothing, and Bi's in Bi₂Se₃ by over half."], "caution": "Some of these results are doubtful; see the notes after them.", "values": {"sites": {"Sc1": {"Vzz_1e21_V_per_m2": 0.12, "asymmetry": 0.0, "isotope": "45Sc", "quadrupole_coupling_size_MHz": 0.612, "highest_NQR_line_MHz": 0.131}, "Sc2": {"Vzz_1e21_V_per_m2": 1.19, "asymmetry": 0.0, "isotope": "45Sc", "quadrupole_coupling_size_MHz": 6.32, "highest_NQR_line_MHz": 1.35}, "In": {"Vzz_1e21_V_per_m2": -28.3, "asymmetry": 0.0, "Vzz_axis": "along c", "isotope": "115In", "quadrupole_coupling_size_MHz": 529, "highest_NQR_line_MHz": 88.1}, "Ge": {"Vzz_1e21_V_per_m2": -23.8, "asymmetry": 0.0, "isotope": "73Ge", "quadrupole_coupling_size_MHz": 113, "highest_NQR_line_MHz": 18.8}, "N": {"Vzz_1e21_V_per_m2": 0.24, "asymmetry": 0.0, "isotope": "14N", "quadrupole_coupling_size_MHz": 0.119, "highest_NQR_line_MHz": 0.089}}}, "structure": {"cell": {"a": 3.254, "c": 14.162}, "sites": [["Sc", "2g", 0, 0, 0.348], ["Sc", "2h", "1/3", "2/3", 0.1773], ["In", "1a", 0, 0, 0], ["Ge", "1d", "1/3", "2/3", 0.5], ["N", "2i", "2/3", "1/3", 0.2615]], "relaxed_in": "r²SCAN", "starting_structure": "a calculated one from the Open Quantum Materials Database"}, "ground_state": {"method": "r²SCAN", "program": "dft", "energy_above_hull_meV_per_atom": 81, "magnetic_order": "none"}, "notes_on_the_results": {"notes": ["By Löwdin's projections, In's p orbital along the axis of Vzz holds 1.16 electrons, and the two across it 0.64 each on average. These counts move charge from anions to cations, so they compare only between sites with like neighbours, and to about 0.03 electron. In our tests such counts followed large changes of a gradient, but not always those of about 10%.", "At Sc1, Sc2, Ge and N, a coarser mesh of k-points may change the gradient by up to a quarter, or by 0.04 × 10²¹ V/m² where it is small."]}, "run_times": {"this_property": ["r²SCAN single point with electric field gradients (8 atoms, 3,750 k-points): 19 s on 16 vCPUs (AMD EPYC).", "r²SCAN single point with electric field gradients (8 atoms, 2,000 k-points): 33 s on 4 vCPUs (AMD EPYC).", "r²SCAN single point (8 atoms, 900 k-points): 28 s on 4 vCPUs (AMD EPYC).", "Together these used 9.1 vCPU-minutes."]}}